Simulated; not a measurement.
{"formula": "CuHg(SeO3)2", "space_group": "P2_1/c", "property": "relaxed structure and ground state", "method": {"name": "r²SCAN0", "program": "dft", "in_general": "The crystal is relaxed with density functional theory in a plane-wave PAW code, using r²SCAN0, a hybrid of r²SCAN with a quarter of exact exchange, with spin. DFT starts from a learned potential's guess (PET-MAD or PET-OMat) where that lies near the starting structure, and from the starting structure too where the guess goes far. A few collinear magnetic orders are tried wherever a moment survives, and the relaxation keeps the starting symmetry unless such an order lowers it. All this is at 0 K, for perfectly ordered crystals, without zero-point energy, spin–orbit coupling, a Hubbard U or long-range dispersion forces. Here r²SCAN relaxes each crystal first and searches its magnetic orders. r²SCAN0 then relaxes it again on a coarser k-mesh, and its energy is corrected to the usual mesh by the change that r²SCAN shows between the two. In HSE06, where we tested it, that leaves an error of about 2 meV per atom in an insulator, and up to 20 in a metal. Where both functionals give a crystal no moments and a gap of over 0.15 eV, and r²SCAN shows that the coarser mesh displaces its structure, that is corrected in the same way."}, "values": {"volume_Å3_per_atom": 14.58, "density_g_per_cm3": 5.9, "formation_energy_eV_per_atom": -0.784, "band_gap_eV": 5.15, "least_direct_gap_eV": 5.15, "magnetic_order": "antiferromagnetic", "net_spin_moment_μB_per_formula_unit": 0.0, "largest_atomic_spin_moment_μB": 0.8}, "structure": {"cell": {"a": 7.539, "b": 10.385, "c": 7.479, "beta": 95.1}, "sites": [["Cu", "4e", 0.1822, 0.0818, 0.4785], ["Hg", "4e", 0.2394, 0.0555, 0.0081], ["Se", "4e", 0.0681, 0.7179, 0.7467], ["Se", "4e", 0.4513, 0.6054, 0.1893], ["O", "4e", 0.0372, 0.62, 0.9202], ["O", "4e", 0.0459, 0.6127, 0.5727], ["O", "4e", 0.1313, 0.2086, 0.2847], ["O", "4e", 0.2933, 0.0099, 0.7034], ["O", "4e", 0.3676, 0.0147, 0.3427], ["O", "4e", 0.4968, 0.6351, 0.4098]], "relaxed_in": "r²SCAN0", "starting_structure": "a measured one from the Crystallography Open Database", "before_relaxation": {"space_group": "P2_1/c", "cell": {"a": 7.583, "b": 10.367, "c": 7.413, "beta": 95.01}, "sites": [["Cu", "4e", 0.1831, 0.082, 0.4806], ["Hg", "4e", 0.2398, 0.055, 0.0091], ["Se", "4e", 0.0682, 0.7185, 0.7444], ["Se", "4e", 0.4515, 0.6086, 0.1905], ["O", "4e", 0.0391, 0.6163, 0.9184], ["O", "4e", 0.0493, 0.6152, 0.5646], ["O", "4e", 0.1355, 0.2121, 0.2869], ["O", "4e", 0.293, 0.0078, 0.7077], ["O", "4e", 0.3685, 0.0153, 0.3411], ["O", "4e", 0.4971, 0.6423, 0.4134]]}}, "measured": ["Measured at an unlisted temperature: a = 7.583 Å, b = 10.367 Å, c = 7.413 Å and β = 95.01° (Cao et al., Dalton Transactions, 2015; COD 7035128). The relaxed volume is 0.5% larger. In the measured cell, the relaxed fractional coordinates put every atom within 0.08 Å of its measured place."], "notes_on_the_results": {"notes": ["Relaxed CuHg(SeO₃)₂: space group P2_1/c, 40 atoms in the primitive cell, 14.58 Å³ per atom, 5.90 g/cm³", "Neighbours: Cu has 5 O (4 at 1.92 to 1.97 and 1 at 2.39 Å). Hg has 6 O at 2.19 to 2.79 Å [1 more O at 2.91 Å]. Se1 and Se2 have 3 O at 1.68 to 1.70 Å [SeO₃ trigonal pyramid]. O1 has 1 Se at 1.68 Å and 2 Cu at 1.92 and 2.39 Å. O2 has 1 Se at 1.70 Å and 2 Hg at 2.26 and 2.35 Å. O3 and O5 have 1 Se at 1.68 to 1.69 Å, 1 Cu at 1.93 to 1.97 Å (Se–O–Cu 120 to 121°) and 1 Hg at 2.64 to 2.79 Å. O4 has 1 Se at 1.70 Å, 1 Cu at 1.96 Å (Se–O–Cu 118°) and 1 Hg at 2.40 Å. O6 has 1 Se at 1.68 Å and 1 Hg at 2.19 Å (Se–O–Hg 108°). The shortest Cu–Cu distance is 3.27 Å, Cu–Hg 3.59 Å and Hg–Hg 3.78 Å.", "Formation energy: −0.784 eV per atom, from fcc Cu (space group Fm-3m), bcc Hg (space group Im-3m; r²SCAN0 puts this form 18 meV per atom lower than α-Hg), trigonal Se (space group P3_121) and O₂ molecules.", "Magnetism: undecided, since r²SCAN0 can't rank its best parallel and opposed orders. The results here are for the one that is antiferromagnetic, with no net moment. Spins are parallel out to 3.27 Å, and opposed in all of the Cu–Cu pairs at 5.07 Å and in none at 5.12 Å. The spins form (100) layers 2.7 to 4.8 Å apart, two up and two down. The moments within atomic spheres, whose radii are about 0.4 of each atom's shortest bond and so grow with it, are Cu ±0.80, O1 ±0.05, O3 ±0.05, O4 ±0.04, O5 ±0.05 μB. r²SCAN searched the magnetic orders from 14 collinear starts, and its best with opposed spins was then relaxed in r²SCAN0, as were parallel spins. In r²SCAN0 it lies 0.6 meV per Cu below them, which is too little to rank them. The order that can't be ranked against this one has a net moment. In r²SCAN itself, the best order with opposed spins lies 1.9 meV per Cu below parallel spins.", "r²SCAN had relaxed the crystal to 14.83 Å³ per atom.", "Band gap (r²SCAN0): 5.15 eV, direct. That is in the zone of the magnetic cell, which is twice as large as the crystal's primitive cell and folds its bands. On this structure r²SCAN's gap is 1.72 eV, and direct."]}, "run_times": {"this_calculation": ["The learned potential PET-MAD, first guess at the structure, which DFT may not use (40 atoms): 31 s on 4 vCPUs (AMD EPYC).", "r²SCAN single point, 21 runs (spin-polarised): from 8 s (40 atoms, 12 k-points, light settings) to 1.9 min (80 atoms, 6 k-points, light settings) on 16 vCPUs, summing to 16 min.", "r²SCAN single point, 2 runs (40 atoms): 27 s (12 k-points, light settings) and 50 s (4 k-points, spin-polarised) on 4 vCPUs (Intel Xeon).", "r²SCAN relaxation (40 atoms, 16 k-points, spin-polarised, 9 steps): 29 s on 16 vCPUs (AMD EPYC).", "r²SCAN0 single point (80 atoms, 2 k-points, spin-polarised): 76 s on 32 vCPUs (AMD EPYC).", "r²SCAN0 single point (40 atoms, 4 k-points, spin-polarised): 59 s on 16 vCPUs (Intel Xeon).", "PBEsol+U single point, 2 runs (80 atoms, 4 k-points, spin-polarised): 16 to 24 s each on 16 vCPUs (AMD EPYC).", "PBEsol+U single point, 2 runs (40 atoms, 4 k-points, spin-polarised): 17 to 39 s each on 4 vCPUs (AMD EPYC).", "PBEsol+U search for the lowest filling of the orbitals (80 atoms, 4 k-points, spin-polarised, light settings): 1.7 min on 16 vCPUs (Intel Xeon).", "PBEsol+U search for the lowest filling of the orbitals (40 atoms, 4 k-points, spin-polarised, light settings): 3.2 min on 4 vCPUs (AMD EPYC).", "r²SCAN0 single point (80 atoms, 2 k-points, spin-polarised): 13 min on 32 vCPUs (AMD EPYC).", "r²SCAN0 single point (40 atoms, 4 k-points, spin-polarised): 15 min on 16 vCPUs (Intel Xeon).", "r²SCAN0 relaxation (80 atoms, 2 k-points, spin-polarised, 9 steps): 2.6 min on 32 vCPUs (AMD EPYC).", "r²SCAN0 relaxation (40 atoms, 4 k-points, spin-polarised, 9 steps): 4.7 min on 16 vCPUs (Intel Xeon).", "r²SCAN single point with band energies, 2 runs (80 atoms, 32 k-points, spin-polarised): 1.9 min (bands at 34 k-points) and 2.4 min (bands at 20 k-points) on 16 vCPUs.", "r²SCAN0 single point with band energies (80 atoms, 4 k-points, bands at 2 k-points, spin-polarised): 6.8 min on 32 vCPUs (Intel Xeon).", "Together these used 25 vCPU-hours."]}}